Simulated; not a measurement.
{"subject": "Segregation of Cu to the coincidence interface of Ir(111) with Ti-terminated TiN(111)", "series": ["Guests at the coincidence interface of Ir(111) with Ti-terminated TiN(111), in which the guest changes", "Cu at the interfaces of Ir (fcc), in which the other material or the faces that meet changes"], "method": "Plane-wave PAW r²SCAN, at a cutoff of 570 eV, with no spin–orbit coupling, zero-point energy or entropy. The periodic cell has 187 sites and one guest for every 1.02 nm² of the interface, 10.9 Å from its images. Its size is fixed, and its second interface, whose atoms are held, is 13.4 Å away across the Ir. The learned potential PET-MAD proposed forms at the interface from 27 starts. r²SCAN relaxed 7 of those forms, mostly the likeliest to be lowest. The perfect crystal, in a cell of 108 sites, was searched likewise. The starts had the guest both on sites and in holes, and an atom that it replaces goes to the perfect crystal. A guest beside a vacancy wasn't tried, and a large one may lie lower there. Nor was it tried on the sites of the TiN or inside that, where it may lie lower. Relaxations ran to 0.015 eV/Å, looser than the program's default, on 4 k-points with a Gaussian smearing of 0.25 eV. Each energy is a single point on 25 k-points, at a smearing of 0.15 eV, with a search for lower electronic states, extrapolated to no smearing. In those the program solves a few k-points and interpolates to the rest, which isn't its default, and the search's trials take a coarser mesh. The other cells' meshes are about as dense. The other methods are such single points on r²SCAN's lowest structures, scaled to their own volume of Ir: PBEsol (480 eV, lengths × 0.9959) and RPBE (480 eV, lengths × 1.011). Neighbours are an element's atoms up to 1.25 times as far as its nearest. A segregation energy is a form's energy less that of the guest's lowest form in the perfect crystal, so a negative one means that the interface binds it. Whether the guest would dissolve or precipitate isn't tested.", "known_errors": "In our tests on 6 cases at interfaces, twice the area moved the lowest segregation energy by 0.04 eV on average (8% of the mean size, and at most 0.11 eV), and the change in the work of separation by 0.07 eV on average (8% of the mean size, and at most 0.18 eV). Harder searches on other potentials found a form over 0.05 eV lower, in the bulk or at the interface, in none of 20 random cases, and on the faces in 4 of 20. None of those tests had a compound wire or SiO2. ", "lab_check": "Too few measurements could be compared to pass or fail our segregation energies at interfaces. Against the only one, a loosely measured enthalpy at Al's interface with Al₂O₃, r²SCAN bound the guest too weakly, by 57% of the measured size.", "clean_interface": {"method": "r²SCAN", "surface_cells_of_wire_and_partner": [16, 13], "angle_between_their_shortest_lattice_vectors_deg": 13.9, "wire_strain_percent": 0, "partner_principal_strains_percent": [0.8, 0.8], "wire_thickness_A": 13.4, "partner_thickness_A": 9.4, "wire_atoms_in_a_full_layer": 16, "wire_atoms_added_at_the_interface": 0, "wires_outer_layers": [{"atoms": 16, "spacing_from_the_partners_first_layer_A": 2.2}], "pairs_across_the_interface": {"Ir-N": {"shortest_A": 3.36}, "Ir-Ti": {"shortest_A": 2.41, "within_3.61_A": {"pairs_per_nm2": 46.9, "mean_A": 2.88}}}, "work_of_separation_J_m2": 5.85, "work_of_parting_one_layer_within_the_wire_J_m2": 3.65, "found_by": "learned potentials' searches over translations and the number of the wire's atoms, with the lowest forms relaxed in r²SCAN. The orientation and termination were chosen, and the interface was kept sharp."}, "in_the_perfect_crystal": [{"form": "in place of Ir", "r²SCAN": {"site_without_the_guest": {"neighbours": "12 Ir at a mean 2.72 Å", "Voronoi_volume_A3": 14.2}, "guest_to_neighbours_A": {"Ir": [2.71, 2.71, 2.71, 2.71, 2.71, 2.72, 2.72, 2.72, 2.72, 2.72, 2.72, 2.72]}, "guest_Voronoi_volume_A3": 14.2, "largest_move_of_the_host_A": 0.02, "guest_Bader_charge_e": 0.39, "guest_Hirshfeld_moment_muB": 0.0}, "PBEsol": {"guest_Hirshfeld_moment_muB": 0.0}, "RPBE": {"guest_Hirshfeld_moment_muB": 0.0}}], "at_the_interface": [{"form": "in place of Ir, 3.4 Å from the plane (the tightest site)", "such_places_per_nm2": 0.98, "r²SCAN": {"site_without_the_guest": {"neighbours": "12 Ir at a mean 2.71 Å", "Voronoi_volume_A3": 14.0}, "guest_to_neighbours_A": {"Ir": [2.63, 2.63, 2.63, 2.67, 2.67, 2.68, 2.74, 2.74, 2.74, 2.76, 2.77, 2.77]}, "guest_Voronoi_volume_A3": 13.9, "largest_move_of_the_host_A": 0.08, "guest_Bader_charge_e": 0.37, "guest_Hirshfeld_moment_muB": 0.0, "segregation_energy_eV": -0.28}, "PBEsol": {"guest_Hirshfeld_moment_muB": 0.0}, "RPBE": {"guest_Hirshfeld_moment_muB": 0.0}}, {"form": "in place of Ir, 3.4 Å from the plane", "such_places_per_nm2": 2.93, "r²SCAN": {"site_without_the_guest": {"neighbours": "12 Ir at a mean 2.72 Å", "Voronoi_volume_A3": 14.3}, "guest_to_neighbours_A": {"Ir": [2.62, 2.64, 2.67, 2.69, 2.71, 2.71, 2.74, 2.76, 2.76, 2.77, 2.78, 2.83]}, "guest_Voronoi_volume_A3": 14.3, "largest_move_of_the_host_A": 0.09, "guest_Bader_charge_e": 0.38, "guest_Hirshfeld_moment_muB": 0.0, "segregation_energy_eV": -0.24}}, {"form": "in place of Ir, 3.4 Å from the plane", "such_places_per_nm2": 2.93, "r²SCAN": {"site_without_the_guest": {"neighbours": "12 Ir at a mean 2.73 Å", "Voronoi_volume_A3": 14.3}, "guest_to_neighbours_A": {"Ir": [2.69, 2.69, 2.7, 2.71, 2.71, 2.72, 2.73, 2.73, 2.74, 2.74, 2.79, 2.81]}, "guest_Voronoi_volume_A3": 14.4, "largest_move_of_the_host_A": 0.04, "guest_Bader_charge_e": 0.38, "guest_Hirshfeld_moment_muB": 0.0, "segregation_energy_eV": -0.23}}, {"form": "in place of Ir, 3.4 Å from the plane", "such_places_per_nm2": 2.93, "r²SCAN": {"site_without_the_guest": {"neighbours": "12 Ir at a mean 2.72 Å", "Voronoi_volume_A3": 14.3}, "guest_to_neighbours_A": {"Ir": [2.66, 2.68, 2.69, 2.71, 2.71, 2.71, 2.72, 2.74, 2.75, 2.75, 2.76, 2.78]}, "guest_Voronoi_volume_A3": 14.2, "largest_move_of_the_host_A": 0.05, "guest_Bader_charge_e": 0.38, "guest_Hirshfeld_moment_muB": 0.0, "segregation_energy_eV": -0.2}}, {"form": "in place of Ir, 3.4 Å from the plane", "such_places_per_nm2": 2.93, "r²SCAN": {"site_without_the_guest": {"neighbours": "12 Ir at a mean 2.73 Å", "Voronoi_volume_A3": 14.4}, "guest_to_neighbours_A": {"Ir": [2.69, 2.71, 2.71, 2.71, 2.72, 2.72, 2.73, 2.74, 2.75, 2.76, 2.81, 2.81]}, "guest_Voronoi_volume_A3": 14.5, "largest_move_of_the_host_A": 0.05, "guest_Bader_charge_e": 0.38, "guest_Hirshfeld_moment_muB": 0.0, "segregation_energy_eV": -0.17}}, {"form": "in place of Ir, 3.4 Å from the plane", "such_places_per_nm2": 2.93, "r²SCAN": {"site_without_the_guest": {"neighbours": "12 Ir at a mean 2.74 Å", "Voronoi_volume_A3": 14.5}, "guest_to_neighbours_A": {"Ir": [2.7, 2.71, 2.71, 2.72, 2.73, 2.73, 2.74, 2.75, 2.76, 2.77, 2.77, 2.81]}, "guest_Voronoi_volume_A3": 14.6, "largest_move_of_the_host_A": 0.05, "guest_Bader_charge_e": 0.38, "guest_Hirshfeld_moment_muB": 0.0, "segregation_energy_eV": -0.15}}, {"form": "in place of Ir, 1.1 Å from the plane (the roomiest site)", "such_places_per_nm2": 2.93, "r²SCAN": {"site_without_the_guest": {"neighbours": "2 Ti at a mean 2.67 Å, 9 Ir at a mean 2.74 Å and 3 N at a mean 3.92 Å", "Voronoi_volume_A3": 14.8}, "guest_to_neighbours_A": {"Ti": [2.61, 2.91], "Ir": [2.65, 2.66, 2.68, 2.69, 2.71, 2.72, 2.76, 2.78, 2.79], "N": [3.5, 4.17, 4.32]}, "guest_Voronoi_volume_A3": 14.8, "largest_move_of_the_host_A": 0.05, "guest_Bader_charge_e": 0.08, "guest_Hirshfeld_moment_muB": 0.0, "segregation_energy_eV": 0.08}}], "lowest_form": {"segregation_energy_eV": {"r²SCAN": -0.28, "PBEsol": -0.24, "RPBE": -0.24}, "agreement": "The methods agree on the sign. In r²SCAN, PBEsol and RPBE the interface binds the guest. They span 0.04 eV, or 14% of the largest."}, "cohesion": {"method": "The cell is parted between its two materials by 13 Å of vacuum, with a dipole correction, and relaxed. The change in the work of separation is the guest's energy on the faces less that in its lowest form at the interface (Rice and Wang's measure), so a positive one strengthens it and a negative one embrittles it. This is ideal brittle parting, with no plasticity, and it matters only as far as the guest gathers there. r²SCAN relaxed 4 of the potential's forms on the faces. The two materials stay joined at the cell's second interface.", "lab_check": "This sort missed its lab check, of the sign of a guest's effect on adhesion. With the guest in the lowest form that counted on either face, r²SCAN (in some cases r²SCAN+rVV10) had the right sign in 12 of 13 cases where it lowers a measured adhesion, and in 6 of 11 where it raises one (3 of 11 before we found values on oxides' faces unsound, and stopped counting them). With the guest kept on the wire's face those were 9 of 13 and 9 of 11. Most of the measurements are loose, and a bare face can be far more reactive than a real one.", "doubts": ["Some of these results are doubtful; see the notes after them."], "with_the_guest_on_the_face_of_the_wire": {"form": "in place of Ir, in the outermost plane of the face of Ir", "r²SCAN": {"site_without_the_guest": {"neighbours": "9 Ir at a mean 2.71 Å"}, "guest_to_neighbours_A": {"Ir": [2.73, 2.73, 2.73, 2.74, 2.74, 2.74, 2.75, 2.75, 2.75]}, "largest_move_of_the_host_A": 0.03, "guest_Bader_charge_e": 0.32, "guest_Hirshfeld_moment_muB": 0.0, "change_in_work_function_eV": -0.03, "segregation_energy_eV": -0.45}, "PBEsol": {"guest_Hirshfeld_moment_muB": 0.0}, "RPBE": {"guest_Hirshfeld_moment_muB": 0.0}, "change_in_work_of_separation_eV_per_guest": {"r²SCAN": -0.17, "PBEsol": -0.23, "RPBE": -0.23}}, "with_the_guest_on_the_face_of_the_other_material": {"form": "added, 1.9 Å beyond the outermost plane of the face of TiN", "r²SCAN": {"guest_to_neighbours_A": {"Ti": [2.56, 2.56, 2.56], "N": [3.44, 3.44, 3.44]}, "largest_move_of_the_host_A": 0.01, "guest_Bader_charge_e": -0.75, "guest_Hirshfeld_moment_muB": 0.04, "change_in_work_function_eV": -0.2}, "PBEsol": {"guest_Hirshfeld_moment_muB": 0.09}, "RPBE": {"guest_Hirshfeld_moment_muB": 0.08}}, "notes_on_the_results": {"doubts": ["In r²SCAN, PBEsol and RPBE, on the faces, the cell without the guest is magnetic, and the guest can change its moments.", "The clean Ir parts more easily within itself, so this isn't where the joint would break, and its own atoms may also gain by staying on the other face."]}}, "structure": {"about": "The lowest form at the interface, relaxed in r²SCAN, in Å, from the guest outwards. The interface is normal to z.", "cell": [[10.875, 0.0, 0.0], [-5.437, 9.418, 0.0], [5.437, -3.139, 22.777]], "atoms": "Cu 0.00 0.00 0.00; Ir -1.36 0.79 -2.11; Ir 0.00 -1.58 -2.10; Ir 1.38 0.78 -2.11; Ir 1.27 -0.79 2.21; Ir 0.06 1.50 2.21; Ir -1.33 -0.70 2.22; Ir -1.40 -2.35 0.09; Ir -1.33 2.39 0.09; Ir 2.74 -0.04 0.09; Ir -2.76 0.03 0.09; Ir 1.41 2.38 0.09; Ir 1.36 -2.41 0.09; Ir -2.72 -1.56 -2.10; Ir 0.02 3.14 -2.10; Ir 2.72 -1.59 -2.10; Ir 2.74 1.49 2.37; Ir -2.66 1.63 2.38; Ir -0.08 -3.12 2.37; Ir -1.36 -0.78 -4.30; Ir 0.01 1.57 -4.30; Ir 1.37 -0.80 -4.30; Ir -2.71 3.14 -2.10; Ir -1.35 -3.92 -2.10; Ir 4.08 0.78 -2.10; Ir -4.08 0.79 -2.10; Ir 2.74 3.14 -2.10; Ir 1.36 -3.94 -2.10; Ir -4.06 2.37 0.13; Ir -0.02 -4.71 0.13; Ir 4.10 2.33 0.13; Ir 4.08 -2.38 0.12; Ir 4.03 -0.84 2.40; Ir -2.74 -3.07 2.40; Ir -1.29 3.91 2.40; Ir 2.68 -3.18 2.41; Ir 1.42 3.91 2.41; Ir -4.10 -0.73 2.41; Ti -0.53 1.74 4.55; Ti -1.24 -1.36 4.55; Ti 1.81 -0.43 4.54; Ir -2.71 1.59 -4.31; Ir -0.01 -3.15 -4.31; Ir 2.74 1.55 -4.31; Ir 5.43 -0.01 0.13; Ir 2.74 -4.71 0.13; Ti -3.38 0.90 4.58; Ti 2.50 2.46 4.58; Ti 0.91 -3.41 4.58; N 1.23 1.22 5.67; N -1.67 0.42 5.68; N 0.47 -1.69 5.68; Ir -4.07 -0.79 -4.32; Ir 1.37 3.92 -4.32; Ir -1.35 3.94 -4.31; Ir 2.72 -3.14 -4.32; Ir -2.73 -3.15 -4.31; Ir 4.10 -0.80 -4.31; Ir 5.43 -1.57 -2.09; Ir 4.09 -3.93 -2.09; Ir -5.41 1.59 2.43; Ir -4.10 3.94 2.44; Ir 0.01 -0.01 -6.47; Ti -2.55 3.86 4.57; Ti -2.07 -4.17 4.57; Ti 4.65 0.26 4.57; Ti 3.82 -2.65 4.58; Ir -5.43 3.14 -2.10; N -0.85 3.38 5.75; N -2.50 -2.45 5.75; Ir 5.44 -3.14 2.43; N 3.38 -0.97 5.75; Ti 0.01 -0.01 6.87; Ir -2.72 0.04 -6.51; Ir 1.41 2.33 -6.51; Ir -1.33 2.39 -6.51; Ir -1.40 -2.36 -6.51; Ir 1.33 -2.39 -6.51; Ir 2.75 -0.04 -6.51; Ir -5.42 1.57 -4.32; Ir -4.08 3.93 -4.33; Ir 6.78 -2.34 0.13; Ir 5.47 -4.70 0.12; N -3.77 2.61 5.73; N 4.17 1.94 5.73; N -0.38 -4.59 5.73; N 2.55 -3.88 5.76; Ti 0.84 2.89 6.93; Ti -2.92 -0.75 6.93; Ti -2.09 2.15 6.94; Ti 2.11 -2.18 6.93; Ti 2.93 0.73 6.93; Ti -0.81 -2.91 6.94; Ir 5.44 -3.14 -4.32; Ti -5.43 3.13 4.59; Ir -4.07 2.37 -6.53; Ir 0.03 4.70 -6.55; Ir -4.08 -2.34 -6.55; Ir 4.07 -2.38 -6.55; Ir 6.81 -3.92 -2.09; Ir -6.79 3.89 2.43; N -0.41 1.67 8.15; N -1.24 -1.22 8.15; N 1.68 -0.49 8.15; Ti 6.70 -2.00 4.58; Ir -5.42 0.01 -6.54; Ir -2.73 4.70 -6.55; N 6.27 -0.28 5.77; N 5.45 -3.15 5.79; Ti 5.02 -1.46 6.95; Ti -5.02 1.43 6.96; Ti 3.77 3.63 6.95; Ti 1.28 -5.09 6.96; Ir -1.29 0.82 -8.68; Ir 1.38 0.70 -8.68; Ir -0.06 -1.55 -8.68; Ti 5.82 -4.81 4.58; N -3.34 0.94 8.17; N 2.51 2.42 8.17; N 0.86 -3.39 8.17; Ir -6.80 3.91 -4.32; Ti 4.20 -4.36 6.95; Ir 0.10 3.13 -8.80; Ir -2.75 -1.50 -8.80; Ir 2.68 -1.65 -8.80; N 4.59 0.23 8.18; Ir 8.16 -4.69 0.13; N 3.77 -2.67 8.20; Ti -1.66 0.46 9.41; Ti 1.26 1.20 9.41; Ti 0.44 -1.70 9.41; Ir -6.78 2.33 -6.53; Ir -5.45 4.70 -6.53; Ir -4.02 0.83 -8.81; Ir -2.66 3.17 -8.82; Ti -0.82 3.36 9.43; Ti -2.50 -2.41 9.43; Ti 3.34 -0.98 9.43; N -5.43 3.13 8.18; N 2.94 -5.58 8.18; Ti -3.76 2.63 9.40; Ti 4.18 1.93 9.40; Ti -0.39 -4.59 9.40; Ir -1.32 5.47 -8.86; Ti 2.52 -3.89 9.42; Ir -5.46 -1.59 -8.86; N 0.01 -0.01 10.57; Ti 7.12 -3.62 6.95; N 6.70 -1.94 8.20; Ir -5.43 3.13 -8.85; N 7.52 -5.29 5.76; N -2.06 2.13 10.60; N -0.81 -2.87 10.60; N 2.90 0.72 10.60; N -2.92 -0.71 10.60; N 0.87 2.88 10.60; N 2.08 -2.19 10.60; Ir -6.78 0.71 -8.82; Ti -1.77 0.39 -11.00; Ti 1.24 1.34 -11.00; Ti 0.56 -1.74 -11.00; N 5.87 -4.84 8.20; Ir -4.14 5.50 -8.81; Ti 6.27 -0.24 9.42; Ti 5.45 -3.15 9.46; Ir -8.14 4.69 -6.55; Ti -0.90 3.38 -11.00; Ti -2.47 -2.49 -11.00; Ti 3.40 -0.92 -11.00; N 4.97 -1.47 10.66; N 1.28 -5.10 10.62; Ti -4.62 -0.29 -10.99; Ti -3.81 2.62 -11.00; N 5.83 1.43 10.62; N 4.23 -4.39 10.66; Ir -8.12 3.06 -8.81; Ir -6.85 5.51 -8.82; Ti -2.87 5.54 -10.99; Ti 5.45 -3.15 -11.01; N 8.80 -4.10 8.18; Ti -6.68 1.98 -11.00; Ti 7.55 -5.31 9.42; N 7.13 -3.57 10.66; Ti -5.80 4.79 -11.00; Ir -9.51 5.52 -8.86; Ti -8.79 4.14 -10.99; N 9.22 -5.77 10.62"}, "run_times": ["relaxations with the learned potential PET-MAD, which propose the guest's sites, 3 runs (108 to 187 atoms): 158 to 251 s each on 16 vCPUs (AMD EPYC, Intel Xeon).", "r²SCAN relaxation, 3 runs (108 to 109 atoms): 135 to 273 s each on 8 vCPUs (AMD EPYC).", "r²SCAN single point, with a search for lower electronic states, in the DFT code (108 atoms): 302 s on 16 vCPUs (AMD EPYC).", "r²SCAN single point, with a search for lower electronic states, in the DFT code, 11 runs (108 to 187 atoms): 42 to 259 s each on one H200.", "PBEsol stresses of the perfect crystal, for its lattice, in the DFT code (1 atoms): 5 s on 16 vCPUs (AMD EPYC).", "PBEsol single point, with a search for lower electronic states, in the DFT code (108 atoms): 203 s on 16 vCPUs (AMD EPYC).", "PBEsol single point, with a search for lower electronic states, in the DFT code, 6 runs (108 to 187 atoms): 21 to 77 s each on one H200.", "RPBE stresses of the perfect crystal, for its lattice, in the DFT code (1 atoms): 5 s on 16 vCPUs (AMD EPYC).", "RPBE single point, with a search for lower electronic states, in the DFT code (108 atoms): 273 s on 16 vCPUs (Intel Xeon).", "RPBE single point, with a search for lower electronic states, in the DFT code, 6 runs (108 to 187 atoms): 22 to 78 s each on one H200.", "r²SCAN relaxation, 5 runs (187 atoms): 16 to 57 s each on one H200.", "r²SCAN relaxation, 8 runs (187 atoms): 351 to 502 s each on 16 vCPUs (AMD EPYC, Intel Xeon).", "PBEsol single point, with a search for lower electronic states, in the DFT code, in which at least one calculation stopped for want of memory (187 atoms): 1,784 s on 16 vCPUs (AMD EPYC).", "RPBE single point, with a search for lower electronic states, in the DFT code, in which at least one calculation stopped for want of memory (187 atoms): 1,108 s on 16 vCPUs (AMD EPYC).", "r²SCAN relaxation, 2 runs (188 atoms): 1,268 to 1,308 s each on 32 vCPUs (AMD EPYC, Intel Xeon).", "r²SCAN single point, with a search for lower electronic states, in the DFT code (187 atoms): 178 s on one H100.", "r²SCAN single point, with a search for lower electronic states, in the DFT code (188 atoms): 4,235 s on 60 vCPUs (Intel Xeon).", "PBEsol single point, with a search for lower electronic states, in the DFT code (188 atoms): 63 s on one H100.", "RPBE single point, with a search for lower electronic states, in the DFT code (188 atoms): 74 s on one H100."]}